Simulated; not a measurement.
{"formula": "CaPu(BO3)2", "space_group": "R-3", "property": "band gap", "method": {"name": "HSE06, without phonons or spin–orbit coupling", "program": "dft", "known_error": "We have no test on such magnets, and in our tests on four magnetic dioxides of actinides HSE06 missed the measured gap by 0.3 eV on average."}, "notes": ["Spin–orbit coupling, which is left out, splits a partly filled f shell, and may change this gap markedly.", "The remaining notes are on the crystal's structure and ground state.", "A partly filled 5f shell has several states in r²SCAN, and a calculation can end in one that is up to 0.1 eV per atom above the lowest, with another gap and another ranking of the magnetic orders.", "r²SCAN puts the filled 5f levels of plutonium too high and the empty ones too low, so the real gap may be much wider than r²SCAN's, as it was by 1.5 to 2 eV in our tests of three dioxides.", "r²SCAN can choose the wrong magnetic order, or give one to a crystal that really has none."], "caution": "The crystal's structure or ground state is in some doubt; see the notes after the results.", "structure": {"cell": {"a": 4.986, "c": 17.04}, "sites": [["Ca", "3a", 0, 0, 0], ["Pu", "3b", 0, 0, 0.5], ["B", "6c", 0, 0, 0.2482], ["O", "18f", 0.0123, 0.2821, 0.2478]], "relaxed_in": "r²SCAN", "starting_structure": "a calculated one from the Alexandria database"}, "values": {"band_gap_eV": 3.27, "gap_type": "direct", "valence_top_at": "Γ", "conduction_bottom_at": "Γ", "least_direct_gap_eV": 3.27, "band_gap_with_spin_orbit_eV": null}, "ground_state": {"method": "r²SCAN", "program": "dft", "energy_above_hull_meV_per_atom": 52, "band_gap_eV": 1.28, "band_gap_with_spin_orbit_eV": 1.34, "magnetic_order": "ferromagnetic", "kind_of_order_is_decided_in_this_method": false}, "notes_on_the_results": {"notes": ["Both edges belong to the majority spin.", "HSE06 with spin–orbit coupling isn't set up here for magnets. The change that the coupling makes in r²SCAN would leave a gap of 3.33 eV, but what it does to this partly filled shell there needn't hold in HSE06.", "The remaining notes are on the crystal's structure and ground state.", "The ground state's moments on plutonium are the spins alone, without the orbital moments that spin–orbit coupling brings. The real moments on plutonium, and their order, may be quite different, or they may vanish.", "The magnetic order is undecided, since the lowest states are too close to rank with confidence."]}, "run_times": {"this_property": ["HSE06 single point with band energies, 2 runs (10 atoms, 81 k-points, bands at 5 k-points, spin-polarised): 3.0 to 5.3 min each on 16 vCPUs (Intel Xeon).", "PBEsol+U single point, 2 runs (10 atoms, 25 k-points, spin-polarised): 5 to 6 s each on 4 vCPUs (Intel Xeon).", "PBEsol+U search for the lowest filling of the orbitals (10 atoms, 25 k-points, spin-polarised, light settings): 78 s on 4 vCPUs (Intel Xeon).", "Together these used 2.3 vCPU-hours."]}}